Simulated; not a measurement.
{"material": "amorphous SiO₂/largely crystalline HfO₂ with an oxide layer of 50% Dy and 50% Pr", "family": "dipole layers between amorphous silica and largely crystalline hafnia", "design": {"dopant": "Pr", "codopant": "Dy", "share": 50}, "added_cations_1e14_per_cm2": {"Dy": 3.63, "Pr": 3.63}, "method": "Learned potentials made this structure. NEP89 quenched the two films, and PET-MAD relaxed them, and then, with every mass set to 25 u, melted the middle of the stack at 5000 K, held it at 3200 K for 4.5 ps, cooled it to 1400 K in 9 ps and then to 100 K, and relaxed it. r²SCAN in our DFT code at 500 eV (PAW, Γ point, dipole correction) then relaxed it for up to 12 steps, towards 0.12 eV/Å. Atoms tagged 0 stayed where the potentials put them, and those tagged 2 moved as one body. The undoped stacks' and crystalline oxides' values were calculated beforehand in our DFT code, with the same PAW files. A threshold shift is the vacuum step of a blank, which is the same stack with a layer of HfO₂, less this stack's. The learned potential is poor for open 4f shells, so it melted Y in place of Dy, and only the DFT relaxation tells the two apart. There Dy is trivalent, with its 4f electrons held in the core, so their levels are left out of the gap. The learned potential is poor for open 4f shells, so it melted La in place of Pr, and only the DFT relaxation tells the two apart. There Pr is trivalent, with its 4f electrons held in the core, so their levels are left out of the gap.", "check_against_measurements": "This method missed its check: for six elements, differences between mean shifts were 0.32 V off, where 0.25 was allowed and predicting no change gives 0.44. That supports a large change's direction, and not its size. The other quantities are unchecked. Measured with Dy alone, in other stacks: about −0.25 V from a 1 nm cap, of which an unknown share reached the interface (Van Elshocht et al., Journal of Vacuum Science and Technology B 27, 209, 2009). No measured shift was compared for Pr.", "limits": "There is no silicon channel, gate metal or fixed charge, and the layer was put at the interface by hand. The potentials have no explicit long-range electrostatics. PET-MAD's energies favour large dipoles more than r²SCAN's do, so it probably exaggerates differences between layers. The slab's free faces can set its gap. The melt's height is fixed by an assumed volume for each oxide, which the added thickness mostly repeats.", "note": "This is one small glass. Its step scatters from glass to glass by 0.6 to 1.2 V, depending on the layer, so only the mean of many is a prediction. A state's shares are as our DFT code divides it among the atoms, and another division would give other shares.", "caution": "Some of these results are doubtful; see the notes after them.", "zero_of_the_shifts": "The blank only adds HfO₂ to HfO₂, which should shift nothing, yet its vacuum step lies 0.26 ± 0.05 V from that of the stack with no layer, for an unknown cause. So the zero of these shifts is unsure by about that much, and those from the blank were mostly more negative than the measured ones.", "threshold_shift_of_all_cells_V": {"mean": -0.549, "standard_error": 0.068, "cells": 128, "mean_from_the_stack_with_no_layer": -0.284}, "r2SCAN": {"vacuum_step_hafnia_less_silica_eV": -0.475, "slab_gap_eV": 4.281, "highest_filled_state_shares": {"O": 0.96, "Si": 0.0, "Hf": 0.04, "Dy": 0.0, "Pr": 0.0}, "lowest_empty_state_shares": {"O": 0.44, "Si": 0.01, "Hf": 0.49, "Dy": 0.04, "Pr": 0.02}, "threshold_shift_V": -0.908, "largest_force_left_eV_per_angstrom": 0.065, "dopants": {"Dy": {"effective_coordination_number": 5.89, "oxygen_bond_angstrom": 2.275, "share_of_its_oxygens_on_Si": 0.2, "share_of_its_oxygens_on_Hf": 0.9}, "Pr": {"effective_coordination_number": 5.38, "oxygen_bond_angstrom": 2.428, "share_of_its_oxygens_on_Si": 0.47, "share_of_its_oxygens_on_Hf": 0.58}}, "Si_O_Si_bridges": 43, "oxygens_on_one_Si": 11, "O_O_bonds": 0}, "structure_from_the_learned_potentials": {"cell_angstrom": [10.5, 10.5, 30.0], "elements": "O O O O O O O O Si O Si O O O Si O Si O O Si O Si O O Si Si Si O O O Si O O O Si O Si O O O Si O O O O O O O O Si Si Si Si O Si O O O O Si O O Si O Si O Si O O O Si Si Hf O O Hf Hf O O O O Hf O O O O O Hf O Hf O O O O Hf O O Hf O Hf O Hf O O O O O O Hf O O O O Hf Hf Hf O Hf O O Hf O O O Hf O Hf O O O Hf Hf O O Hf O Hf O O O Hf O Hf O O O O Dy Dy O Dy O Pr O O Pr Pr O O O O O Dy Pr", "tags": "00101010110110110010100000011110010101010110100010100010111100111010101121212222121221211112112121121212221122221211212211212212212211211112121111111111111111111111", "positions_angstrom": [[5.346, 7.885, 5.817], [6.791, 5.822, 6.218], [8.494, 9.417, 10.062], [0.037, 2.566, 7.033], [7.109, 5.99, 12.509], [3.437, 4.273, 8.452], [8.945, 6.454, 14.33], [1.665, 0.792, 6.065], [3.661, 8.475, 11.703], [6.926, 0.91, 10.739], [1.586, 2.216, 6.827], [7.267, 4.957, 10.196], [10.117, 7.692, 11.328], [2.336, 8.826, 7.563], [8.165, 0.496, 9.765], [1.636, 3.382, 10.162], [7.77, 0.373, 6.666], [4.191, 5.452, 6.193], [5.957, 2.819, 12.284], [1.474, 7.513, 8.04], [6.342, 0.464, 13.304], [8.383, 5.905, 6.487], [7.542, 0.557, 8.261], [5.347, 9.317, 8.013], [9.937, 8.491, 6.277], [5.214, 8.133, 9.128], [2.143, 9.734, 6.202], [10.215, 3.261, 11.978], [4.755, 7.608, 12.504], [3.971, 8.576, 10.097], [9.085, 8.932, 11.486], [5.153, 6.782, 8.212], [8.458, 3.424, 8.352], [3.344, 3.237, 12.742], [2.932, 2.97, 9.267], [3.685, 9.823, 12.595], [5.375, 6.476, 6.615], [7.962, 8.424, 12.537], [8.534, 5.994, 8.112], [2.109, 7.939, 11.957], [9.028, 3.075, 6.854], [8.442, 1.844, 12.767], [9.954, 4.885, 9.932], [8.937, 9.77, 6.366], [1.119, 5.522, 11.692], [9.098, 7.178, 5.74], [3.725, 9.862, 5.761], [1.899, 6.135, 7.26], [9.456, 1.364, 10.333], [8.52, 4.809, 9.222], [7.697, 7.128, 13.541], [2.922, 4.879, 7.021], [5.168, 9.394, 6.385], [10.449, 7.977, 7.731], [9.116, 0.017, 16.412], [0.84, 8.941, 5.498], [6.217, 7.398, 10.28], [9.842, 10.187, 12.166], [7.639, 0.496, 16.098], [9.932, 1.487, 11.972], [6.382, 10.398, 5.952], [2.355, 1.893, 8.213], [1.069, 7.025, 11.102], [4.128, 2.63, 10.303], [6.916, 1.517, 12.225], [8.192, 1.866, 6.157], [4.543, 3.452, 11.685], [2.261, 3.598, 6.229], [1.578, 7.139, 9.591], [8.988, 4.465, 6.002], [0.507, 4.2, 10.938], [6.284, 5.934, 11.078], [3.972, 2.502, 24.077], [9.764, 9.548, 15.258], [2.683, 4.256, 24.447], [2.155, 2.36, 14.177], [1.306, 4.254, 22.977], [0.184, 9.505, 22.681], [7.964, 5.998, 22.486], [7.958, 9.5, 22.486], [3.746, 2.718, 15.435], [3.969, 9.502, 24.078], [2.141, 0.578, 15.17], [5.437, 6.004, 22.679], [5.123, 7.753, 24.498], [6.861, 4.198, 20.852], [2.71, 9.503, 22.494], [5.664, 1.072, 19.254], [1.299, 7.754, 20.901], [0.217, 3.259, 17.207], [4.183, 2.52, 19.635], [7.928, 7.751, 24.439], [7.179, 2.528, 18.729], [1.975, 4.275, 17.301], [1.306, 7.756, 22.979], [10.127, 2.679, 19.119], [2.678, 0.753, 24.449], [3.61, 3.044, 17.38], [6.608, 7.852, 20.84], [3.974, 6.002, 24.075], [6.777, 6.412, 18.57], [6.558, 4.254, 22.972], [4.396, 10.004, 19.538], [10.369, 7.755, 24.502], [5.125, 4.253, 24.5], [2.68, 7.756, 24.45], [4.743, 10.013, 15.215], [9.201, 4.82, 20.116], [9.217, 9.502, 24.07], [2.714, 6.006, 22.494], [0.187, 2.505, 22.681], [5.433, 9.505, 22.682], [1.436, 4.326, 20.76], [9.219, 2.504, 24.071], [5.473, 9.165, 13.679], [2.736, 9.086, 20.299], [5.12, 0.754, 24.502], [2.324, 2.543, 20.308], [7.927, 0.756, 24.435], [10.367, 0.754, 24.499], [8.148, 9.408, 20.364], [4.504, 8.19, 17.235], [7.93, 4.256, 24.448], [6.768, 0.853, 20.899], [6.55, 0.755, 22.97], [7.961, 2.512, 22.487], [5.521, 8.108, 18.912], [0.19, 6.006, 22.686], [10.372, 4.252, 24.501], [1.648, 0.702, 20.774], [1.304, 0.754, 22.977], [9.219, 6.002, 24.073], [9.21, 0.588, 20.345], [4.841, 1.275, 17.347], [6.553, 7.754, 22.969], [0.687, 6.436, 18.367], [0.305, 6.107, 20.225], [2.002, 1.924, 18.29], [9.14, 7.538, 20.225], [2.712, 2.501, 22.495], [7.602, 6.024, 20.392], [5.434, 2.505, 22.681], [8.418, 2.66, 20.309], [6.832, 9.698, 18.869], [10.095, 1.31, 16.779], [9.229, 4.509, 16.756], [4.936, 5.012, 11.296], [0.291, 0.461, 18.827], [3.325, 10.053, 16.858], [9.364, 9.542, 17.764], [5.916, 1.49, 15.363], [0.637, 3.303, 15.07], [2.882, 6.5, 17.469], [0.851, 1.327, 12.864], [1.881, 9.406, 18.541], [9.976, 7.475, 16.548], [8.919, 4.022, 14.3], [4.747, 4.627, 17.514], [3.787, 7.455, 19.717], [1.603, 7.886, 15.896], [7.002, 3.454, 15.441], [6.633, 7.76, 14.562], [6.944, 4.357, 17.411], [1.163, 9.547, 13.862]]}, "structure_after_r2SCAN": {"cell_angstrom": [10.5, 10.5, 30.0], "elements": "O O O O O O O O Si O Si O O O Si O Si O O Si O Si O O Si Si Si O O O Si O O O Si O Si O O O Si O O O O O O O O Si Si Si Si O Si O O O O Si O O Si O Si O Si O O O Si Si Hf O O Hf Hf O O O O Hf O O O O O Hf O Hf O O O O Hf O O Hf O Hf O Hf O O O O O O Hf O O O O Hf Hf Hf O Hf O O Hf O O O Hf O Hf O O O Hf Hf O O Hf O Hf O O O Hf O Hf O O O O Dy Dy O Dy O Pr O O Pr Pr O O O O O Dy Pr", "tags": "00101010110110110010100000011110010101010110100010100010111100111010101121212222121221211112112121121212221122221211212211212212212211211112121111111111111111111111", "positions_angstrom": [[5.346, 7.885, 5.817], [6.791, 5.822, 6.218], [8.504, 9.501, 10.038], [0.037, 2.566, 7.033], [7.069, 6.101, 12.554], [3.437, 4.273, 8.452], [8.882, 6.746, 14.288], [1.665, 0.792, 6.065], [3.652, 8.578, 11.713], [6.928, 1.079, 10.631], [1.586, 2.216, 6.827], [7.341, 4.976, 10.279], [10.125, 7.794, 11.323], [2.336, 8.826, 7.563], [8.185, 0.573, 9.736], [1.643, 3.412, 10.158], [7.77, 0.373, 6.666], [4.191, 5.452, 6.193], [5.874, 2.832, 12.344], [1.474, 7.513, 8.04], [6.405, 0.467, 13.155], [8.383, 5.905, 6.487], [7.542, 0.557, 8.261], [5.347, 9.317, 8.013], [9.937, 8.491, 6.277], [5.214, 8.133, 9.128], [2.143, 9.734, 6.202], [10.156, 3.404, 11.923], [4.746, 7.775, 12.562], [3.989, 8.609, 10.104], [9.079, 9.027, 11.469], [5.153, 6.782, 8.212], [8.458, 3.424, 8.352], [3.268, 3.395, 12.592], [2.932, 2.97, 9.267], [3.606, 9.966, 12.552], [5.375, 6.476, 6.615], [7.907, 8.531, 12.443], [8.534, 5.994, 8.112], [2.106, 8.025, 11.961], [9.028, 3.075, 6.854], [8.41, 1.999, 12.685], [10.0, 4.93, 9.833], [8.937, 9.77, 6.366], [1.099, 5.602, 11.669], [9.098, 7.178, 5.74], [3.725, 9.862, 5.761], [1.899, 6.135, 7.26], [9.475, 1.448, 10.274], [8.52, 4.809, 9.222], [7.59, 7.346, 13.518], [2.922, 4.879, 7.021], [5.168, 9.394, 6.385], [10.449, 7.977, 7.731], [8.992, 0.44, 16.275], [0.84, 8.941, 5.498], [6.232, 7.417, 10.268], [9.79, 10.303, 12.158], [7.544, 0.902, 15.84], [9.901, 1.607, 11.913], [6.382, 10.398, 5.952], [2.355, 1.893, 8.213], [1.072, 7.118, 11.106], [4.162, 2.641, 10.266], [6.915, 1.59, 12.142], [8.192, 1.866, 6.157], [4.528, 3.516, 11.625], [2.261, 3.598, 6.229], [1.59, 7.182, 9.594], [8.988, 4.465, 6.002], [0.522, 4.281, 10.89], [6.313, 5.983, 11.088], [3.979, 3.103, 23.701], [9.707, 9.92, 15.21], [2.69, 4.856, 24.071], [2.073, 2.564, 14.031], [1.313, 4.855, 22.601], [0.191, 10.105, 22.305], [7.971, 6.598, 22.111], [7.965, 10.1, 22.11], [3.646, 3.053, 15.221], [3.976, 10.103, 23.702], [2.009, 0.855, 15.061], [5.444, 6.604, 22.304], [5.13, 8.353, 24.122], [6.835, 4.794, 20.48], [2.717, 10.103, 22.119], [5.622, 1.737, 18.982], [1.302, 8.346, 20.533], [0.247, 3.716, 16.955], [4.047, 3.162, 19.25], [7.935, 8.352, 24.063], [7.266, 3.104, 18.442], [1.962, 4.782, 17.159], [1.312, 8.356, 22.603], [10.463, 3.191, 18.97], [2.684, 1.353, 24.073], [3.646, 3.654, 17.109], [6.606, 8.444, 20.436], [3.981, 6.603, 23.699], [6.838, 7.013, 18.148], [6.564, 4.855, 22.596], [4.286, 10.695, 19.078], [10.376, 8.356, 24.126], [5.132, 4.854, 24.124], [2.687, 8.356, 24.075], [4.634, 10.632, 15.052], [9.174, 5.341, 19.727], [9.224, 10.103, 23.694], [2.721, 6.607, 22.118], [0.194, 3.105, 22.305], [5.44, 10.105, 22.306], [1.404, 4.959, 20.446], [9.226, 3.104, 23.695], [5.332, 9.416, 13.766], [2.767, 9.639, 19.961], [5.127, 1.354, 24.126], [2.121, 3.138, 19.87], [7.934, 1.356, 24.059], [10.374, 1.354, 24.123], [8.126, 10.008, 19.911], [4.44, 8.771, 16.859], [7.937, 4.856, 24.072], [6.781, 1.439, 20.548], [6.557, 1.355, 22.594], [7.968, 3.112, 22.111], [5.532, 8.668, 18.478], [0.196, 6.606, 22.31], [10.378, 4.853, 24.125], [1.654, 1.257, 20.408], [1.311, 1.355, 22.601], [9.226, 6.602, 23.697], [9.199, 1.192, 20.003], [5.02, 1.994, 17.059], [6.56, 8.355, 22.593], [0.67, 6.977, 18.092], [0.266, 6.685, 19.939], [2.062, 2.271, 17.801], [9.123, 8.076, 19.879], [2.719, 3.101, 22.119], [7.582, 6.607, 20.022], [5.441, 3.105, 22.306], [8.485, 3.246, 20.009], [6.715, 10.335, 18.524], [9.928, 1.772, 16.637], [9.265, 4.972, 16.535], [4.97, 5.057, 11.246], [0.318, 0.903, 18.533], [3.348, 10.841, 16.789], [9.194, 10.012, 17.694], [5.899, 1.988, 15.027], [0.607, 3.616, 14.874], [2.797, 7.103, 17.129], [0.846, 1.475, 12.705], [1.863, 9.832, 18.196], [9.799, 7.821, 16.404], [8.942, 4.376, 14.08], [4.758, 5.255, 17.08], [3.849, 8.05, 19.376], [1.381, 8.021, 15.499], [7.019, 3.912, 15.174], [6.571, 8.008, 14.564], [6.949, 4.878, 17.1], [1.118, 9.719, 13.802]]}, "notes_on_the_results": {"known_limit": "Where our DFT code holds a lanthanide's 4f shell in the core, it uses pslibrary's PAW files with an added f projector. That projector was set by agreement with VASP, so a repeat in VASP isn't wholly independent. "}, "run_times": ["melt and quench of 2 cells with the learned potential PET-MAD, 64 runs (164 atoms): 3,172 to 6,674 s each on 4 vCPUs (AMD EPYC, Intel Xeon).", "r²SCAN relaxation in our DFT code, 128 runs (164 atoms): 151 to 1,107 s each on 16 vCPUs (AMD EPYC, Intel Xeon).", "HSE06 single point in our DFT code, 4 runs (164 atoms): 592 to 872 s each on 16 vCPUs (AMD EPYC, Intel Xeon)."]}